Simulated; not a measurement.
{"material": "amorphous La₀.₈Al₀.₂O₁.₅ on InGaAs₂", "family": "amorphous insulators on silicon, germanium and other cubic channels", "design": {"channel": "InGaAs2", "host": "La", "guest": "Al", "share": 0.2, "nitrogen": 0}, "what": "one periodic stack of amorphous La₀.₈Al₀.₂O₁.₅ and InGaAs₂(001), with two interfaces", "formula": "Al11Ga24In24La43As40O93", "method": "A stack is periodic, with two abrupt interfaces on InGaAs₂(001), and has no native oxide, interlayer, hydrogen or fixed charge. Both of the channel's faces end in Ga and In. The insulator has just enough extra anions to take the electrons of the faces' cut bonds. The channel is an unstrained, ordered cell of eight atoms, and not a random alloy. The insulator was melted and quenched between the faces by the learned potential PET-MAD, with every mass set to 25 u, under restraints that keep the channel whole, its back bonds free of anions, the anions apart and the film unpolarised. Then r²SCAN relaxed it for up to about eight steps at one k-point, with the channel's inner planes held, and lined up the two sides by the potentials at their atoms. The insulator's edges are medians over 6 cells of the glass alone, which PET-MAD quenched and r²SCAN relaxed. They are from PBE0 with 1/ε∞ of exact exchange, in one snapshot of PET-MAD's zero-point and 300 K vibrations. The channel's edges are HSE06's at r²SCAN's lattice, with the valence edge raised as spin–orbit coupling raises r²SCAN's. The code is our DFT code, but for the channel's lattice and spin–orbit shift and the glass's ε∞, which are VASP's.", "check_against_measurements": {"summary": "This method failed its check, against internal photoemission from one group on 12 channels and photoemission from seven groups on silicon. Between channels, a change in the insulator's conduction edge over the channel's valence edge was 0.68 eV off (root mean square), where 0.5 was allowed and predicting no change gives 0.70. A change of insulator was 0.69 eV off for electrons, against 0.64, and 0.87 for holes, against 0.92. Without silica, both were about twice as far off as predicting no change. Against internal photoemission, the conduction edges of insulators other than silica lay 0.5 eV too low on silicon, on average, and 0.5 eV too high on germanium. Barriers for holes were 0.7 eV too high on average, and Al₂O₃'s and HfO₂'s on silicon 0.9 to 2.3 eV too high. Nine of the alloy channels weren't compared, SiGe among them. The channel's gap, which the barrier for electrons subtracts, is unchecked, as are the density, the permittivity and the bonds.", "properties": {}}, "caveats": ["The potential feels no long-range field, and it sets where the ions near the interface end up, and so the interface's dipole. Melting eight pairs again in r²SCAN moved their mean barriers by up to 0.7 eV, and the standard errors leave that out.", "A stack has a gap if r²SCAN gives it over 0.3 eV at its one k-point. The others are averaged in, and the mean is unsound if they are the majority.", "By our own rule, a cell is partly crystallised if its cations' strongest Bragg peak is over half a perfect crystal's. Glassy ones have 0.15 to 0.4 of it, and some lie between.", "The hybrid's gaps of these glasses can miss those of real films by about 2 eV either way. Silica's is 9.9 eV against a measured 8.9 (Afanas'ev and Stesmans, 2000)."], "this_stack": {"electron_barrier_ev": 3.17, "hole_barrier_ev": 1.797, "r2scan_gap_at_one_k_point_ev": 1.55}, "mean_of_all_stacks": {"electron_barrier_ev": 2.986, "hole_barrier_ev": 1.981, "percent_with_a_gap": 100.0}, "partly_crystallised": false, "strongest_bragg_peak_of_the_cations": 0.214, "mean_atom_of_the_channel_faces": {"bonds_to_insulator_anions": 2.0, "bonds_to_insulator_cations": 0.0, "bonds_along_the_face": 0.0, "share_with_under_four_bonds": 0.125}, "largest_force_left_ev_angstrom": 0.584, "quench_ps": 13.8, "structure_from_learned_potential": {"lattice_angstrom": [[11.782, 0.0, 0.0], [0.0, 11.782, 0.0], [0.0, 0.0, 33.651]], "sites_fractional": [["Ga", 0.9571, 0.9654, 0.4305], ["In", 0.2658, 0.3009, 0.4482], ["Ga", 0.9688, 0.5053, 0.4289], ["In", 0.2652, 0.7399, 0.4451], ["Ga", 0.4883, 0.9771, 0.4372], ["In", 0.7648, 0.2569, 0.4309], ["Ga", 0.491, 0.49, 0.4383], ["In", 0.7999, 0.8069, 0.4345], ["As", 0.1146, 0.385, 0.3951], ["As", 0.3867, 0.1374, 0.4007], ["As", 0.1204, 0.8644, 0.398], ["As", 0.3827, 0.6193, 0.3943], ["As", 0.6096, 0.3705, 0.3938], ["As", 0.8899, 0.1238, 0.3882], ["As", 0.6127, 0.8638, 0.3941], ["As", 0.8695, 0.6399, 0.3886], ["Ga", 0.0073, 0.2552, 0.3492], ["In", 0.2539, 0.0054, 0.3549], ["Ga", 0.004, 0.7516, 0.3497], ["In", 0.2477, 0.5006, 0.3494], ["Ga", 0.4964, 0.243, 0.3509], ["In", 0.7431, 0.9959, 0.3497], ["Ga", 0.4986, 0.7468, 0.3499], ["In", 0.7445, 0.497, 0.3496], ["As", 0.1151, 0.125, 0.3063], ["As", 0.385, 0.375, 0.3063], ["As", 0.1151, 0.625, 0.3063], ["As", 0.385, 0.875, 0.3063], ["As", 0.6151, 0.125, 0.3063], ["As", 0.885, 0.375, 0.3063], ["As", 0.6151, 0.625, 0.3063], ["As", 0.885, 0.875, 0.3063], ["Ga", 0.0, 0.0, 0.2626], ["In", 0.25, 0.25, 0.2626], ["Ga", 0.0, 0.5, 0.2626], ["In", 0.25, 0.75, 0.2626], ["Ga", 0.5, 0.0, 0.2626], ["In", 0.75, 0.25, 0.2626], ["Ga", 0.5, 0.5, 0.2626], ["In", 0.75, 0.75, 0.2626], ["As", 0.1151, 0.375, 0.2188], ["As", 0.385, 0.125, 0.2188], ["As", 0.1151, 0.875, 0.2188], ["As", 0.385, 0.625, 0.2188], ["As", 0.6151, 0.375, 0.2188], ["As", 0.885, 0.125, 0.2188], ["As", 0.6151, 0.875, 0.2188], ["As", 0.885, 0.625, 0.2188], ["Ga", 0.0, 0.25, 0.1751], ["In", 0.25, 0.0, 0.1751], ["Ga", 0.0, 0.75, 0.1751], ["In", 0.25, 0.5, 0.1751], ["Ga", 0.5, 0.25, 0.1751], ["In", 0.75, 0.0, 0.1751], ["Ga", 0.5, 0.75, 0.1751], ["In", 0.75, 0.5, 0.1751], ["As", 0.1151, 0.125, 0.1313], ["As", 0.385, 0.375, 0.1313], ["As", 0.1151, 0.625, 0.1313], ["As", 0.385, 0.875, 0.1313], ["As", 0.6151, 0.125, 0.1313], ["As", 0.885, 0.375, 0.1313], ["As", 0.6151, 0.625, 0.1313], ["As", 0.885, 0.875, 0.1313], ["Ga", 0.0051, 0.9992, 0.0866], ["In", 0.2499, 0.2499, 0.0865], ["Ga", 0.9953, 0.508, 0.0856], ["In", 0.2526, 0.7454, 0.0864], ["Ga", 0.4986, 0.9983, 0.0882], ["In", 0.7575, 0.2473, 0.0879], ["Ga", 0.4948, 0.5028, 0.0896], ["In", 0.7559, 0.7485, 0.0853], ["As", 0.1246, 0.3919, 0.0443], ["As", 0.3748, 0.109, 0.0409], ["As", 0.1237, 0.8722, 0.0399], ["As", 0.3803, 0.6119, 0.0402], ["As", 0.6203, 0.389, 0.0486], ["As", 0.8993, 0.1304, 0.0414], ["As", 0.6112, 0.8723, 0.0434], ["As", 0.8909, 0.6357, 0.0354], ["Ga", 0.9958, 0.2915, 0.0016], ["In", 0.2896, 0.9392, 0.9922], ["Ga", 0.0368, 0.7469, 0.9879], ["In", 0.2248, 0.5214, 0.99], ["Ga", 0.5307, 0.2258, 0.0213], ["In", 0.7357, 0.0209, 0.0067], ["Ga", 0.501, 0.7328, 0.0002], ["In", 0.7283, 0.5228, 0.9977], ["La", 0.2485, 0.2568, 0.5646], ["O", 0.2561, 0.2449, 0.8964], ["O", 0.5195, 0.7289, 0.8842], ["Al", 0.2012, 0.5484, 0.6179], ["O", 0.4512, 0.2972, 0.5568], ["La", 0.6868, 0.1681, 0.9205], ["O", 0.8613, 0.5921, 0.6578], ["O", 0.6415, 0.3787, 0.6883], ["O", 0.5885, 0.1365, 0.6811], ["O", 0.1267, 0.9161, 0.5409], ["La", 0.8199, 0.2686, 0.5674], ["O", 0.4033, 0.2371, 0.7369], ["La", 0.9403, 0.4193, 0.6501], ["La", 0.9703, 0.749, 0.6483], ["La", 0.6976, 0.9885, 0.647], ["O", 0.6925, 0.4389, 0.9455], ["La", 0.2979, 0.7479, 0.8986], ["O", 0.103, 0.6429, 0.5938], ["La", 0.5488, 0.2106, 0.5048], ["O", 0.0839, 0.2258, 0.9612], ["La", 0.0381, 0.2045, 0.7488], ["O", 0.8759, 0.2167, 0.9148], ["O", 0.7297, 0.1494, 0.8528], ["O", 0.1685, 0.3606, 0.4982], ["O", 0.1315, 0.0709, 0.6067], ["O", 0.1199, 0.726, 0.6903], ["O", 0.7012, 0.4287, 0.8594], ["O", 0.2595, 0.4036, 0.8403], ["O", 0.2405, 0.4554, 0.5785], ["O", 0.6835, 0.368, 0.7722], ["O", 0.7419, 0.8341, 0.8689], ["O", 0.9731, 0.8308, 0.9479], ["O", 0.4096, 0.8223, 0.9658], ["O", 0.9704, 0.027, 0.4797], ["La", 0.3602, 0.0776, 0.899], ["Al", 0.3305, 0.384, 0.8909], ["O", 0.771, 0.18, 0.6304], ["O", 0.5434, 0.025, 0.9114], ["O", 0.6746, 0.8738, 0.7751], ["O", 0.1209, 0.152, 0.8133], ["O", 0.789, 0.6596, 0.7812], ["O", 0.5161, 0.48, 0.6132], ["O", 0.9474, 0.8293, 0.812], ["O", 0.8184, 0.0332, 0.7076], ["O", 0.9136, 0.5771, 0.8669], ["O", 0.3268, 0.6345, 0.6274], ["La", 0.1867, 0.9077, 0.7161], ["O", 0.9796, 0.5831, 0.4756], ["O", 0.3025, 0.9273, 0.6114], ["O", 0.0335, 0.6208, 0.7744], ["La", 0.0047, 0.2378, 0.4821], ["Al", 0.9253, 0.7259, 0.7746], ["O", 0.5718, 0.8948, 0.6967], ["Al", 0.3724, 0.9555, 0.8146], ["O", 0.7788, 0.002, 0.9468], ["La", 0.7834, 0.0027, 0.5153], ["O", 0.3809, 0.4741, 0.6889], ["La", 0.7768, 0.5204, 0.5028], ["La", 0.2819, 0.2931, 0.6861], ["O", 0.223, 0.9818, 0.9381], ["Al", 0.9281, 0.9402, 0.718], ["O", 0.422, 0.0961, 0.8262], ["La", 0.5931, 0.2642, 0.824], ["La", 0.53, 0.4572, 0.7373], ["O", 0.7805, 0.1869, 0.4879], ["O", 0.1523, 0.6633, 0.964], ["O", 0.7723, 0.8032, 0.6505], ["La", 0.2134, 0.0132, 0.4859], ["La", 0.295, 0.2445, 0.7963], ["La", 0.6927, 0.7545, 0.7176], ["La", 0.8735, 0.423, 0.9166], ["La", 0.5966, 0.2899, 0.6321], ["O", 0.421, 0.8365, 0.5434], ["O", 0.0078, 0.9332, 0.6732], ["O", 0.0299, 0.99, 0.7527], ["O", 0.144, 0.4795, 0.6603], ["Al", 0.2529, 0.0556, 0.6402], ["O", 0.9117, 0.0419, 0.5706], ["La", 0.8169, 0.4782, 0.8051], ["La", 0.9567, 0.2149, 0.8495], ["O", 0.3351, 0.9914, 0.6831], ["O", 0.3265, 0.7484, 0.7259], ["O", 0.5517, 0.9061, 0.613], ["La", 0.4908, 0.0497, 0.7316], ["La", 0.4271, 0.8214, 0.6573], ["O", 0.9811, 0.3802, 0.8101], ["O", 0.1881, 0.3425, 0.7446], ["La", 0.1084, 0.9514, 0.8208], ["O", 0.6412, 0.1116, 0.5557], ["O", 0.3724, 0.8824, 0.4566], ["La", 0.0919, 0.5275, 0.8386], ["O", 0.2977, 0.918, 0.8584], ["La", 0.9346, 0.7717, 0.8804], ["O", 0.5581, 0.5813, 0.4752], ["La", 0.6236, 0.8533, 0.9241], ["La", 0.569, 0.5176, 0.9025], ["La", 0.0974, 0.5257, 0.5262], ["O", 0.577, 0.0037, 0.4816], ["O", 0.8645, 0.3961, 0.4469], ["O", 0.9922, 0.01, 0.8741], ["O", 0.6099, 0.6599, 0.9691], ["La", 0.9712, 0.1234, 0.6456], ["O", 0.4744, 0.3354, 0.8911], ["La", 0.452, 0.0157, 0.5717], ["Al", 0.1488, 0.3109, 0.925], ["O", 0.3386, 0.1723, 0.6236], ["Al", 0.3643, 0.5045, 0.8252], ["O", 0.9893, 0.2847, 0.6052], ["O", 0.4564, 0.41, 0.8019], ["O", 0.6518, 0.381, 0.521], ["O", 0.8755, 0.1721, 0.7837], ["Al", 0.4386, 0.5534, 0.6496], ["O", 0.8974, 0.7975, 0.7288], ["O", 0.6289, 0.1579, 0.9887], ["O", 0.9023, 0.4001, 0.9823], ["O", 0.3494, 0.116, 0.5185], ["O", 0.2486, 0.4248, 0.9369], ["O", 0.7588, 0.4142, 0.6083], ["O", 0.1585, 0.1317, 0.6827], ["La", 0.7747, 0.0126, 0.8045], ["O", 0.9193, 0.4133, 0.5315], ["O", 0.1045, 0.1481, 0.5315], ["O", 0.7471, 0.8044, 0.4939], ["O", 0.6335, 0.1268, 0.7726], ["O", 0.2743, 0.9813, 0.7761], ["La", 0.7402, 0.224, 0.7226], ["O", 0.4446, 0.8334, 0.7992], ["O", 0.3748, 0.5418, 0.877], ["O", 0.0529, 0.3717, 0.8914], ["Al", 0.0599, 0.0352, 0.5623], ["O", 0.5394, 0.6515, 0.7609], ["O", 0.1558, 0.1595, 0.4488], ["La", 0.9888, 0.037, 0.9406], ["La", 0.6263, 0.7455, 0.821], ["O", 0.4153, 0.3813, 0.4686], ["La", 0.2436, 0.7806, 0.5656], ["O", 0.3186, 0.6099, 0.7926], ["O", 0.6403, 0.6236, 0.5509], ["La", 0.5566, 0.7672, 0.5029], ["La", 0.4849, 0.4801, 0.5431], ["O", 0.5456, 0.6475, 0.6677], ["O", 0.1341, 0.719, 0.8668], ["La", 0.692, 0.6027, 0.6192], ["Al", 0.4045, 0.7175, 0.7684], ["O", 0.9283, 0.2758, 0.6973], ["La", 0.1875, 0.5831, 0.7242], ["O", 0.233, 0.6801, 0.5015]]}, "structure_after_r2scan": {"lattice_angstrom": [[11.782, 0.0, 0.0], [0.0, 11.782, 0.0], [0.0, 0.0, 33.651]], "sites_fractional": [["Ga", 0.0076, 0.0146, 0.4267], ["In", 0.2585, 0.2775, 0.4482], ["Ga", 0.9623, 0.4965, 0.4325], ["In", 0.2656, 0.7265, 0.4471], ["Ga", 0.4848, 0.9666, 0.4398], ["In", 0.7548, 0.2527, 0.4326], ["Ga", 0.4844, 0.48, 0.441], ["In", 0.7653, 0.76, 0.4346], ["As", 0.1122, 0.3793, 0.397], ["As", 0.3851, 0.1289, 0.4015], ["As", 0.1217, 0.8584, 0.3979], ["As", 0.3838, 0.6144, 0.3949], ["As", 0.6047, 0.3677, 0.3944], ["As", 0.8834, 0.131, 0.3863], ["As", 0.61, 0.8651, 0.3931], ["As", 0.8781, 0.6318, 0.3876], ["Ga", 0.0064, 0.2566, 0.3489], ["In", 0.2514, 0.0003, 0.3549], ["Ga", 0.0051, 0.7549, 0.3488], ["In", 0.2452, 0.4976, 0.3506], ["Ga", 0.4933, 0.2414, 0.3512], ["In", 0.7437, 0.9945, 0.3493], ["Ga", 0.4948, 0.7427, 0.3496], ["In", 0.7407, 0.4928, 0.3499], ["As", 0.1151, 0.125, 0.3063], ["As", 0.385, 0.375, 0.3063], ["As", 0.1151, 0.625, 0.3063], ["As", 0.385, 0.875, 0.3063], ["As", 0.6151, 0.125, 0.3063], ["As", 0.885, 0.375, 0.3063], ["As", 0.6151, 0.625, 0.3063], ["As", 0.885, 0.875, 0.3063], ["Ga", 0.0, 0.0, 0.2626], ["In", 0.25, 0.25, 0.2626], ["Ga", 0.0, 0.5, 0.2626], ["In", 0.25, 0.75, 0.2626], ["Ga", 0.5, 0.0, 0.2626], ["In", 0.75, 0.25, 0.2626], ["Ga", 0.5, 0.5, 0.2626], ["In", 0.75, 0.75, 0.2626], ["As", 0.1151, 0.375, 0.2188], ["As", 0.385, 0.125, 0.2188], ["As", 0.1151, 0.875, 0.2188], ["As", 0.385, 0.625, 0.2188], ["As", 0.6151, 0.375, 0.2188], ["As", 0.885, 0.125, 0.2188], ["As", 0.6151, 0.875, 0.2188], ["As", 0.885, 0.625, 0.2188], ["Ga", 0.0, 0.25, 0.1751], ["In", 0.25, 0.0, 0.1751], ["Ga", 0.0, 0.75, 0.1751], ["In", 0.25, 0.5, 0.1751], ["Ga", 0.5, 0.25, 0.1751], ["In", 0.75, 0.0, 0.1751], ["Ga", 0.5, 0.75, 0.1751], ["In", 0.75, 0.5, 0.1751], ["As", 0.1151, 0.125, 0.1313], ["As", 0.385, 0.375, 0.1313], ["As", 0.1151, 0.625, 0.1313], ["As", 0.385, 0.875, 0.1313], ["As", 0.6151, 0.125, 0.1313], ["As", 0.885, 0.375, 0.1313], ["As", 0.6151, 0.625, 0.1313], ["As", 0.885, 0.875, 0.1313], ["Ga", 0.007, 0.9984, 0.0864], ["In", 0.2475, 0.251, 0.0861], ["Ga", 0.9951, 0.5089, 0.0853], ["In", 0.2522, 0.7457, 0.0863], ["Ga", 0.5003, 0.9961, 0.0883], ["In", 0.757, 0.2463, 0.0885], ["Ga", 0.4953, 0.5022, 0.0903], ["In", 0.7596, 0.7452, 0.0852], ["As", 0.1214, 0.3918, 0.0444], ["As", 0.3735, 0.1067, 0.0424], ["As", 0.1275, 0.8757, 0.0404], ["As", 0.3801, 0.608, 0.0422], ["As", 0.6191, 0.3862, 0.0504], ["As", 0.8968, 0.1293, 0.0426], ["As", 0.6126, 0.8676, 0.0451], ["As", 0.8901, 0.6303, 0.0356], ["Ga", 0.986, 0.2922, 0.0028], ["In", 0.3041, 0.9324, 0.9941], ["Ga", 0.0377, 0.7476, 0.99], ["In", 0.2274, 0.5197, 0.9907], ["Ga", 0.5283, 0.2247, 0.0234], ["In", 0.7326, 0.0176, 0.0082], ["Ga", 0.511, 0.7196, 0.0029], ["In", 0.7345, 0.4984, 0.9971], ["La", 0.2335, 0.2387, 0.5661], ["O", 0.2362, 0.2379, 0.8985], ["O", 0.5229, 0.7182, 0.889], ["Al", 0.1946, 0.5299, 0.6176], ["O", 0.4442, 0.281, 0.5602], ["La", 0.6751, 0.1773, 0.9222], ["O", 0.849, 0.5702, 0.663], ["O", 0.6318, 0.3635, 0.687], ["O", 0.581, 0.1204, 0.6801], ["O", 0.1152, 0.8991, 0.5406], ["La", 0.8147, 0.2467, 0.5696], ["O", 0.3958, 0.2282, 0.7358], ["La", 0.9351, 0.4013, 0.6505], ["La", 0.9594, 0.7254, 0.6508], ["La", 0.6911, 0.971, 0.6463], ["O", 0.6829, 0.4087, 0.9461], ["La", 0.2796, 0.7686, 0.9046], ["O", 0.0926, 0.6196, 0.5936], ["La", 0.5426, 0.2, 0.5066], ["O", 0.0778, 0.2217, 0.9651], ["La", 0.0335, 0.1721, 0.746], ["O", 0.8729, 0.2095, 0.9161], ["O", 0.7211, 0.1526, 0.8545], ["O", 0.1625, 0.3374, 0.4976], ["O", 0.1261, 0.0562, 0.6052], ["O", 0.1093, 0.7017, 0.693], ["O", 0.6844, 0.452, 0.8607], ["O", 0.2463, 0.3936, 0.8417], ["O", 0.2388, 0.4407, 0.5774], ["O", 0.6756, 0.3547, 0.7719], ["O", 0.727, 0.8475, 0.8676], ["O", 0.9695, 0.832, 0.9517], ["O", 0.4231, 0.8141, 0.9705], ["O", 0.9353, 0.9979, 0.4741], ["La", 0.358, 0.0829, 0.8959], ["Al", 0.325, 0.3681, 0.8915], ["O", 0.7668, 0.1705, 0.6328], ["O", 0.5346, 0.0286, 0.9151], ["O", 0.6644, 0.8615, 0.7769], ["O", 0.1134, 0.1396, 0.8126], ["O", 0.7794, 0.6514, 0.7833], ["O", 0.5039, 0.4628, 0.6157], ["O", 0.9339, 0.8228, 0.8132], ["O", 0.8217, 0.0211, 0.7058], ["O", 0.9064, 0.5876, 0.8735], ["O", 0.3179, 0.6188, 0.6275], ["La", 0.1827, 0.8844, 0.7161], ["O", 0.9672, 0.5756, 0.4789], ["O", 0.2928, 0.9101, 0.6127], ["O", 0.0223, 0.609, 0.7788], ["La", 0.9901, 0.2328, 0.4849], ["Al", 0.9157, 0.7158, 0.7767], ["O", 0.5663, 0.8816, 0.6964], ["Al", 0.3642, 0.944, 0.8136], ["O", 0.7708, 1.0, 0.9486], ["La", 0.7741, 0.9884, 0.5136], ["O", 0.3669, 0.4617, 0.6908], ["La", 0.7692, 0.5016, 0.5094], ["La", 0.2715, 0.2799, 0.6855], ["O", 0.2493, 0.9532, 0.9373], ["Al", 0.9232, 0.9203, 0.7173], ["O", 0.4181, 0.0842, 0.8229], ["La", 0.5786, 0.2474, 0.822], ["La", 0.5207, 0.4415, 0.7373], ["O", 0.7687, 0.179, 0.4889], ["O", 0.158, 0.6673, 0.9674], ["O", 0.7648, 0.7849, 0.6505], ["La", 0.2169, 0.994, 0.4894], ["La", 0.2836, 0.2388, 0.7951], ["La", 0.6821, 0.7403, 0.7206], ["La", 0.8666, 0.4212, 0.9125], ["La", 0.5845, 0.2705, 0.6317], ["O", 0.3991, 0.8347, 0.5415], ["O", 0.0031, 0.9102, 0.6726], ["O", 0.0261, 0.9654, 0.7523], ["O", 0.1396, 0.4579, 0.6595], ["Al", 0.244, 0.0393, 0.6411], ["O", 0.902, 0.0273, 0.5704], ["La", 0.802, 0.4705, 0.8056], ["La", 0.9503, 0.2014, 0.8489], ["O", 0.3289, 0.9754, 0.6835], ["O", 0.3207, 0.7302, 0.7271], ["O", 0.5449, 0.8876, 0.6114], ["La", 0.4824, 0.0378, 0.7316], ["La", 0.4223, 0.8061, 0.658], ["O", 0.9593, 0.3844, 0.827], ["O", 0.1739, 0.3232, 0.7442], ["La", 0.1013, 0.9369, 0.8212], ["O", 0.6332, 0.102, 0.5591], ["O", 0.3662, 0.8737, 0.4563], ["La", 0.084, 0.5334, 0.8446], ["O", 0.2885, 0.9189, 0.8579], ["La", 0.9208, 0.7793, 0.8832], ["O", 0.5543, 0.5753, 0.4761], ["La", 0.6152, 0.8568, 0.9251], ["La", 0.558, 0.5154, 0.9077], ["La", 0.0949, 0.5099, 0.5259], ["O", 0.5715, 0.9916, 0.4843], ["O", 0.8553, 0.3898, 0.4487], ["O", 0.9844, 0.0001, 0.8757], ["O", 0.6154, 0.6404, 0.9726], ["La", 0.9647, 0.1031, 0.6458], ["O", 0.4614, 0.2983, 0.8902], ["La", 0.4432, 0.0066, 0.5743], ["Al", 0.1457, 0.3118, 0.9309], ["O", 0.3307, 0.155, 0.6237], ["Al", 0.3548, 0.49, 0.8264], ["O", 0.9887, 0.2651, 0.6055], ["O", 0.4411, 0.3939, 0.8012], ["O", 0.639, 0.3698, 0.5219], ["O", 0.8752, 0.1575, 0.7854], ["Al", 0.4273, 0.5387, 0.6516], ["O", 0.8874, 0.7808, 0.7296], ["O", 0.6286, 0.1556, 0.9925], ["O", 0.8929, 0.4008, 0.9829], ["O", 0.3397, 0.1097, 0.5185], ["O", 0.2619, 0.4096, 0.9425], ["O", 0.7581, 0.4061, 0.6043], ["O", 0.1509, 0.112, 0.6817], ["La", 0.7636, 0.998, 0.8081], ["O", 0.923, 0.3865, 0.5299], ["O", 0.092, 0.128, 0.5297], ["O", 0.7406, 0.7889, 0.4927], ["O", 0.6288, 0.1132, 0.7722], ["O", 0.2666, 0.9635, 0.7749], ["La", 0.7351, 0.2109, 0.7218], ["O", 0.4342, 0.8171, 0.8018], ["O", 0.3756, 0.5188, 0.8781], ["O", 0.0551, 0.3962, 0.9031], ["Al", 0.0497, 0.0185, 0.562], ["O", 0.5309, 0.6354, 0.7638], ["O", 0.1279, 0.1237, 0.4457], ["La", 0.9703, 0.042, 0.9413], ["La", 0.6167, 0.7324, 0.8241], ["O", 0.4066, 0.371, 0.47], ["La", 0.2322, 0.7666, 0.568], ["O", 0.3069, 0.5974, 0.7947], ["O", 0.6275, 0.614, 0.5545], ["La", 0.5478, 0.75, 0.5108], ["La", 0.4673, 0.463, 0.5467], ["O", 0.5346, 0.63, 0.6707], ["O", 0.1213, 0.733, 0.8699], ["La", 0.6831, 0.5849, 0.6231], ["Al", 0.3962, 0.7015, 0.7705], ["O", 0.924, 0.2607, 0.6977], ["La", 0.1809, 0.5629, 0.7266], ["O", 0.2311, 0.6607, 0.5024]]}, "definitions": "The barrier for holes is the channel's valence edge less the insulator's, and that for electrons is the insulator's conduction edge less the channel's. By our own rule, the glass's valence edge passes over one filled level for every 20 anions, which in oxides usually puts it 0.2 to 0.7 eV under the highest, and with nitrogen can put it further. Its conduction edge passes over up to as many empty levels that are spread over fewer than ten atoms.", "run_times": ["r²SCAN and HSE06 on the channel's crystal in our DFT code (8 atoms): 279 s on 16 vCPUs (AMD EPYC).", "melt, quench and vibrations of the glass with PET-MAD, 6 runs (100 atoms): 1,351 to 2,062 s each on 4 vCPUs (AMD EPYC).", "r²SCAN relaxation of the glass in our DFT code, 6 runs (100 atoms): 191 to 629 s each on 16 vCPUs (AMD EPYC, Intel Xeon).", "levels of the glass in our DFT code, once with HSE06 and twice with dielectric-dependent PBE0, 6 runs (100 atoms): 270 to 634 s each on 16 vCPUs (AMD EPYC, Intel Xeon).", "melt and quench of the insulator on the channel with PET-MAD, 10 runs (235 atoms): 1,203 to 5,766 s each on 16 vCPUs (AMD EPYC).", "r²SCAN relaxation of the stack in our DFT code, 10 runs (235 atoms): 320 to 634 s each on 16 vCPUs (AMD EPYC, Intel Xeon)."]}